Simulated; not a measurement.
{"formula": "CsCdInTe3", "space_group": "C2/c", "property": "relaxed structure and ground state", "method": {"name": "BLYP", "program": "dft", "in_general": "The crystal is relaxed with density functional theory in a plane-wave PAW code, using BLYP, a GGA functional, with spin. DFT starts from a learned potential's guess (PET-MAD or PET-OMat) where that lies near the starting structure, and from the starting structure too where the guess goes far. A few collinear magnetic orders are tried wherever a moment survives, and the relaxation keeps the starting symmetry unless such an order lowers it. All this is at 0 K, for perfectly ordered crystals, without zero-point energy, spin–orbit coupling, a Hubbard U or long-range dispersion forces.", "caveats": ["Spin–orbit coupling, which is left out, may narrow this gap. In our tests on 257 tellurides, pooled over methods from PBE and r²SCAN to hybrids and G₀W₀, it took 0.2 eV off the gap in the median, and up to 0.6."]}, "values": {"volume_Å3_per_atom": 46.04, "density_g_per_cm3": 4.47, "formation_energy_eV_per_atom": -0.742, "band_gap_eV": 0.95, "least_direct_gap_eV": 0.95, "magnetic_order": "none"}, "structure": {"cell": {"a": 13.243, "b": 13.242, "c": 25.419, "beta": 97.48}, "sites": [["Cs", "8f", 0.0819, 0.3114, 0.0783], ["Cs", "8f", 0.1671, 0.063, 0.4215], ["Cd", "4e", 0, 0.4411, 0.25], ["Cd", "4e", 0, 0.9337, 0.25], ["Cd", "8f", 0.2462, 0.3126, 0.7499], ["In", "8f", 0.0324, 0.3126, 0.8791], ["In", "8f", 0.218, 0.0624, 0.622], ["Te", "8f", 0.0757, 0.1869, 0.5528], ["Te", "8f", 0.1015, 0.0689, 0.1813], ["Te", "8f", 0.1141, 0.4445, 0.6795], ["Te", "8f", 0.1358, 0.3062, 0.3189], ["Te", "8f", 0.1495, 0.1808, 0.8203], ["Te", "8f", 0.1752, 0.4373, 0.9474]], "relaxed_in": "BLYP", "starting_structure": "a measured one from the Crystallography Open Database", "before_relaxation": {"space_group": "C2/c", "cell": {"a": 12.523, "b": 12.517, "c": 24.441, "beta": 97.38}, "sites": [["Cs", "8f", 0.0813, 0.3122, 0.0762], ["Cs", "8f", 0.1681, 0.0627, 0.4238], ["Cd", "4e", 0, 0.4395, 0.25], ["Cd", "4e", 0, 0.9357, 0.25], ["Cd", "8f", 0.2478, 0.3127, 0.75], ["In", "8f", 0.0321, 0.3124, 0.8782], ["In", "8f", 0.218, 0.0625, 0.6221], ["Te", "8f", 0.0756, 0.1875, 0.552], ["Te", "8f", 0.0979, 0.0718, 0.1795], ["Te", "8f", 0.1172, 0.4477, 0.6793], ["Te", "8f", 0.1331, 0.3033, 0.3205], ["Te", "8f", 0.1525, 0.1774, 0.8206], ["Te", "8f", 0.1746, 0.4374, 0.9479]]}}, "measured": ["Measured at an unlisted temperature: a = 12.523 Å, b = 12.517 Å, c = 24.441 Å and β = 97.38° (Li et al., Chemistry of Materials, 2013; COD 4001777). The relaxed volume is 16.3% larger. In the measured cell, the relaxed fractional coordinates put every atom within 0.07 Å of its measured place."], "notes_on_the_results": {"notes": ["Relaxed CsCdInTe₃: space group C2/c, 48 atoms in the primitive cell, 46.04 Å³ per atom, 4.47 g/cm³", "Neighbours: Cs1 and Cs2 have 8 Te (6 at 4.04 to 4.14 and 2 at 4.71 to 4.74 Å) and 2 Cs at 4.66 to 4.71 Å. Cd1, Cd2 and Cd3 have 4 Te at 2.91 to 2.95 Å [CdTe₄ tetrahedron, angles 105 to 117°]. In1 and In2 have 4 Te at 2.88 to 2.92 Å [InTe₄ tetrahedron, angles 106 to 118°]. Te1 and Te6 have 2 In at 2.91 to 2.92 Å (107° apart) and 4 Cs (2 at 4.04 to 4.06 and 2 at 4.71 to 4.74 Å). Te2, Te3, Te4 and Te5 have 1 In at 2.88 Å, 2 Cd at 2.91 to 2.95 Å and 2 Cs at 4.11 to 4.14 Å.", "Formation energy: −0.742 eV per atom, from bcc Cs (space group Im-3m), hcp Cd (space group P6_3/mmc), tetragonal In (space group I4/mmm) and trigonal Te (space group P3_121).", "Magnetism: no moments survive from a start with parallel spins.", "Band gap (BLYP): 0.95 eV, direct, at Γ. Spin–orbit coupling, which is left out, may narrow this gap. In our tests on 257 tellurides, pooled over methods from PBE and r²SCAN to hybrids and G₀W₀, it took 0.2 eV off the gap in the median, and up to 0.6."]}, "run_times": {"this_calculation": ["The learned potential PET-MAD, first guess at the structure, which DFT may not use (48 atoms): 14 s on 4 vCPUs (AMD EPYC).", "BLYP single point, 2 runs (48 atoms): 28 s (9 k-points, spin-polarised) and 38 s (32 k-points) on 16 vCPUs (AMD EPYC).", "BLYP relaxation, 3 runs (48 atoms): from 19 s (9 k-points, 2 steps) to 40 s (9 k-points, 7 steps) on 16 vCPUs (AMD EPYC), summing to 90 s.", "BLYP single point with band energies, 2 runs (48 atoms, 15 k-points): 31 s (bands at 5 k-points) and 83 s (bands at 41 k-points) on 16 vCPUs.", "Together these used 73 vCPU-minutes."]}}